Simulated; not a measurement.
{"title": "Cl* + H* → HCl(g), at the two atoms of one dimer (Si–Cl and Si–H) on otherwise H-covered Si₀.₅Ge₀.₅(001)-2×1", "sort": "recombinative desorption", "process": "epitaxy on Si₀.₅Ge₀.₅ from the vapour, or its doping, pretreatment or contamination", "equation": "Cl* + H* → HCl(g)", "surface": "H-covered Si₀.₅Ge₀.₅(001)-2×1: rows of dimers, eight to a cell. Each dangling bond bears H, except at the reacting site. The site is the two atoms of one dimer (Si and Si), of which the first bears Cl and the second H. In the equation, * marks a group on the surface.", "series": [{"series": "recombinative desorption, as the crystal changes (reaction: Cl* + H* → HCl(g); face: (001)-2×1; cover of the other sites: H; site: the two atoms of one dimer)", "what_changes": "the crystal", "here": "Si₀.₅Ge₀.₅, at the two atoms of one dimer (Si–Cl and Si–H)"}, {"series": "recombinative desorption, as the strain changes (reaction: Cl* + H* → HCl(g); crystal: Si₀.₅Ge₀.₅; face: (001)-2×1; cover of the other sites: H; at the two atoms of one dimer (Si–Cl and Si–H))", "what_changes": "the strain", "here": "none"}, {"series": "recombinative desorption, as the reaction changes (crystal: Si₀.₅Ge₀.₅; face: (001)-2×1; cover of the other sites: H; site: the two atoms of one dimer)", "what_changes": "the reaction", "here": "Cl* + H* → HCl(g), at the two atoms of one dimer (Si–Cl and Si–H)"}, {"series": "recombinative desorption, as the cover of the other sites changes (reaction: Cl* + H* → HCl(g); crystal: Si₀.₅Ge₀.₅; face: (001)-2×1; at the two atoms of one dimer (Si–Cl and Si–H))", "what_changes": "the cover of the other sites", "here": "H"}, {"series": "recombinative desorption, as the site changes (reaction: Cl* + H* → HCl(g); crystal: Si₀.₅Ge₀.₅; face: (001)-2×1; cover of the other sites: H)", "what_changes": "the site", "here": "at the two atoms of one dimer (Si–Cl and Si–H)"}], "method": {"slab": "The slab has 7 atomic layers, and was built at the weighted mean of the r²SCAN+rVV10 lattice constants of Si and Ge. Its atoms are in one fixed random arrangement, apart from the site's, and other arrangements would give other values. Its lowest two layers are held, as is the underside's ending of H. The top's reconstruction and cover were chosen, and weren't tested against others. For this record DFT relaxed all but the 64 held atoms of the slab's 160 (Ge₅₅Si₅₇H₄₇Cl), in a periodic cell of 15.69 by 15.69 Å at 90° (2.46 nm²) that is 25 Å high.", "dft": "Plane-wave PAW DFT in our DFT code, with a cutoff of 510 eV (around which the plane waves fade out), the single k-point (0.25, 0.25), Gaussian smearing of 0.02 eV and a dipole correction. Each gas is one molecule in a box, at the same cutoff. Structures were converged on r²SCAN+rVV10's own forces, to 0.03 eV/Å unless a doubt says otherwise, by our optimiser, in which a learned potential only chooses the next point. Each energy is then a single point with a search for lower electronic states, magnetic ones included. The values in HSE06-D3(BJ), rev-vdW-DF2, RPBE and ωB97M-V are such single points on r²SCAN+rVV10's structures, and not those methods' own minima or saddles. RPBE has no dispersion term, so can put a state that dispersion binds, as it does a large adsorbed molecule, far too high.", "search": "Paths were searched with the potential PET-MAD (PET-MAD-S 1.6, learned from r²SCAN without spin), with D3(BJ) added. From 3 choices of reacting atoms it relaxed 95 poses with the bonds half made, tried to climb from 3 of them to saddles, and drove the bonds from 10 other starts, and found 5 paths, repeats included. 2 of the lowest paths were then tried in DFT. The record gives one that runs downhill from the gas if there is one, and otherwise the lowest, preferring those without side reactions. A lower path, or another reaction altogether, may exist.", "zero_point_terms": "They are harmonic, from the vibrations of 8 atoms at and around the reacting bonds, with all the others held. Each is for r²SCAN+rVV10's own states, and needn't suit a method whose value is between others."}, "known_errors": ["This sort of step missed our check against measurements. Against 6 measured barriers to the desorption of H₂ from Si, Ge and diamond, and of HCl and HBr from Ge, with zero-point terms added and the lowest of our mechanisms for each, r²SCAN+rVV10 was off by 0.33 eV on average (15% of their mean size), and too high in 4. On the same structures the error was 0.34 eV (15%) in HSE06-D3(BJ), 0.43 eV (19%) in rev-vdW-DF2, 0.49 eV (21%) in RPBE. Of 8 differences over 0.3 eV between those cases, r²SCAN+rVV10 had the right sign in 8, and was off by 0.63 eV (39%) on average. Most of the references rest on desorption peaks with an assumed prefactor, and are uncertain by about 15%. The largest misses, on diamond, are each for one mechanism. ", "In 94 random steps of this kind, a second search with two to four times the tries found a path more than 0.1 eV lower, or one with no barrier, in 6, where barriers averaged 1.0 eV. Six slower ones hadn't ended, and neither search can find a mechanism that wasn't among its routes.", "On our structures, mostly of non-metals, VASP's single points repeated 133 of r²SCAN+rVV10's barriers to 0.008 eV on average (1% of their mean size), and 159 reaction energies to 0.012 eV (1%). A finer k-mesh moved such values by under 0.01 eV on average (under 1%), and by 0.17 eV at most.", "Energies are electronic ones, extrapolated to no smearing, with no zero-point, thermal or entropy terms and no spin–orbit coupling. They hold for this slab and coverage, and the slab's size wasn't varied for this case."], "reacting_bonds": {"site_and_mechanism": "the two groups join and leave", "bonds_to_form": ["Cl160–H159"], "bonds_to_break": ["Si12–H159"], "pairs_that_the_search_drew_together": ["Si11–H159"], "bonds_free_to_break_or_stay": ["Si11–Cl160"]}, "outcome": "No saddle was found. The atoms were dragged into the product's bonding, and fell out of it when they were let go. So as far as it was followed, the step needs only the rise to the products apart. The rest of the way to the gas wasn't calculated.", "values": [{"quantity": "rise with no saddle", "definition": "The energy of the products apart less that of the surface before the step. r²SCAN+rVV10 found no saddle on the way. The other methods didn't test for one.", "eV": {"r²SCAN+rVV10": 3.02, "HSE06-D3(BJ)": 2.96, "rev-vdW-DF2": 2.72, "RPBE": 2.42, "ωB97M-V": 3.15}, "agreement": "The slab's 4 methods with dispersion span 0.43 eV, or 14% of r²SCAN+rVV10's value.", "zero_point_term_to_add_eV": {"r²SCAN+rVV10": -0.08}}, {"quantity": "reaction energy", "definition": "The energy of the products apart less that of the surface before the step. It's negative where the step releases energy. The surface after is the lowest of 3 relaxed forms.", "eV": {"r²SCAN+rVV10": 3.02, "HSE06-D3(BJ)": 2.96, "rev-vdW-DF2": 2.72, "RPBE": 2.42, "ωB97M-V": 3.15}, "agreement": "The slab's 4 methods with dispersion agree on the sign, and span 0.43 eV, or 14% of r²SCAN+rVV10's value. RPBE, without dispersion, has the same sign as r²SCAN+rVV10.", "zero_point_term_to_add_eV": {"r²SCAN+rVV10": -0.08}}], "states": {"about": "All of these are r²SCAN+rVV10's, unless a key names another method. An atom's number is its place in the cell, and a bonded neighbour is any atom within about 1.3 times the sum of the covalent radii, which at a saddle can be a mere contact. Energies count from the surface before the step, with any arriving gas far away. Stiff vibrations are the harmonic ones above 1300 cm⁻¹, of the atoms around the reacting bonds alone. Bader's charges are left out where their basins were doubtful, and on a slab with covalent bonds between like atoms, where their signs can mislead. Löwdin's are on another scale, and are too positive by the electrons that their orbitals miss, as their mean shows. A slab's gap and edges are those of the whole thin slab at its k-points, surface states and underside included, so they aren't the material's own. Those points omit Γ, so they can overstate even the slab's gap, and serve only to compare states. Where a molecule has no bound empty level, its LUMO is a state of its box. The dipole is the whole cell's, and is positive where its positive end is on top.", "in_order": [{"state": "the surface before the step", "is": "a minimum", "energy_eV": 0.0, "lengths_Å": {"Cl160–H159": 3.68, "Si12–H159": 1.49, "Si11–H159": 3.24, "Si11–Cl160": 2.09}, "stiff_vibrations_per_cm": [2163], "bonded_neighbours_Å": {"Si11": "Cl160 2.09, Si27 2.36, Si12 2.41, Ge23 2.40", "Si12": "H159 1.49, Ge24 2.39, Ge28 2.39, Si11 2.41", "H159": "Si12 1.49", "Cl160": "Si11 2.09"}, "loewdin_charges_e": {"Si11": 0.39, "Si12": 0.19, "H159": -0.04, "Cl160": -0.25, "mean of all atoms": 0.03}, "gap_eV": {"r²SCAN+rVV10": 1.89, "HSE06-D3(BJ)": 2.3}, "band_edges_from_the_vacuum_eV": {"r²SCAN+rVV10": {"highest_filled": -5.29, "lowest_empty": -3.41}, "HSE06-D3(BJ)": {"highest_filled": -5.51, "lowest_empty": -3.21}}, "dipole_e_Å": 0.07}, {"state": "the path's start", "is": "a minimum", "energy_eV": 0.0, "lengths_Å": {"Cl160–H159": 3.68, "Si12–H159": 1.49, "Si11–H159": 3.24, "Si11–Cl160": 2.08}}, {"state": "the path's end", "is": "no minimum, but the point to which the atoms were dragged", "energy_eV": 2.9, "lengths_Å": {"Cl160–H159": 1.28, "Si12–H159": 3.35, "Si11–H159": 3.76, "Si11–Cl160": 4.28}}, {"state": "the surface after the step", "is": "a minimum", "bonded_neighbours_Å": {"Si11": "Si12 2.30, Si27 2.38, Ge23 2.43", "Si12": "Si11 2.30, Ge24 2.36, Ge28 2.37"}, "loewdin_charges_e": {"Si11": -0.12, "Si12": 0.25, "mean of all atoms": 0.03}, "gap_eV": {"r²SCAN+rVV10": 1.22, "HSE06-D3(BJ)": 1.59}, "band_edges_from_the_vacuum_eV": {"r²SCAN+rVV10": {"highest_filled": -5.06, "lowest_empty": -3.84}, "HSE06-D3(BJ)": {"highest_filled": -5.23, "lowest_empty": -3.64}}, "dipole_e_Å": 0.14}, {"state": "the leaving gas", "is": "a molecule of HCl", "lengths_Å": {"Cl160–H159": 1.28}, "stiff_vibrations_per_cm": [2969], "bonded_neighbours_Å": {"H159": "Cl160 1.28", "Cl160": "H159 1.28"}, "loewdin_charges_e": {"H159": 0.28, "Cl160": -0.19, "mean of all atoms": 0.05}, "homo_lumo_gap_eV": {"r²SCAN+rVV10": 7.77, "HSE06-D3(BJ)": 8.29}}]}, "structures": {"about": "Positions in Å of the reacting groups and the atoms that hold them, with the vacuum along +z. The slab is periodic in its plane, so two bonded atoms may be printed a cell apart. The minima and saddles are r²SCAN+rVV10's.", "the path's start": "Si11 8.64 7.92 15.14; Si12 11.05 7.87 15.16; Ge23 7.97 5.91 14.01; Ge24 11.69 5.89 13.99; Si27 8.01 9.84 13.91; Ge28 11.68 9.79 13.87; H159 11.55 7.95 16.57; Cl160 7.90 8.00 17.09", "the surface after the step": "Si11 8.51 7.93 15.38; Si12 10.70 7.86 14.72; Ge23 7.97 5.96 14.06; Ge24 11.70 5.84 14.01; Si27 8.03 9.78 13.96; Ge28 11.69 9.84 13.87"}, "run_times": ["relaxations with the learned potential PET-MAD and D3(BJ) (160 atoms): 42 s on 8 vCPUs (AMD EPYC).", "search for the step's paths with the learned potential PET-MAD and D3(BJ) (160 atoms): 3,613 s on 16 vCPUs (AMD EPYC).", "r²SCAN+rVV10 relaxation in our DFT code, with the learned potential PET-MAD choosing the steps, 4 runs (158 to 160 atoms): 103 to 128 s each on 16 vCPUs (AMD EPYC).", "r²SCAN+rVV10 single point in our DFT code, with a search for lower electronic states, 7 runs (158 to 160 atoms): 207 to 613 s each on 16 vCPUs (AMD EPYC).", "r²SCAN+rVV10 search for saddles and their ends in our DFT code, with the learned potential PET-MAD choosing the steps (160 atoms): 17,094 s on 16 vCPUs (AMD EPYC).", "r²SCAN+rVV10 relaxation of a molecule in our DFT code, with the learned potential PET-MAD choosing the steps (2 atoms): 26 s on 8 vCPUs (AMD EPYC).", "r²SCAN+rVV10 single point of a molecule in our DFT code, with a search for lower electronic states (2 atoms): 26 s on 8 vCPUs (AMD EPYC).", "rev-vdW-DF2 single point of a molecule in our DFT code, with a search for lower electronic states (2 atoms): 22 s on 8 vCPUs (AMD EPYC).", "RPBE single point of a molecule in our DFT code, with a search for lower electronic states (2 atoms): 12 s on 8 vCPUs (AMD EPYC).", "HSE06-D3(BJ) single point of a molecule in our DFT code, with a search for lower electronic states (2 atoms): 20 s on 8 vCPUs (AMD EPYC).", "ωB97M-V single point of a molecule in our DFT code, with a search for lower electronic states (2 atoms): 52 s on 8 vCPUs (AMD EPYC).", "rev-vdW-DF2 single point in our DFT code, with a search for lower electronic states, 2 runs (158 to 160 atoms): 148 to 184 s each on 16 vCPUs (AMD EPYC, Intel Xeon).", "RPBE single point in our DFT code, with a search for lower electronic states, 2 runs (158 to 160 atoms): 127 to 149 s each on 16 vCPUs (AMD EPYC).", "HSE06-D3(BJ) single point in our DFT code, with a search for lower electronic states, 2 runs (158 to 160 atoms): 28 to 31 s each on one H200.", "ωB97M-V single point in our DFT code, with a search for lower electronic states, 2 runs (158 to 160 atoms): 79 to 87 s each on one H200.", "r²SCAN+rVV10 force constants by finite differences in our DFT code, 2 runs (158 to 160 atoms): 755 to 778 s each on 16 vCPUs (AMD EPYC).", "r²SCAN+rVV10 force constants by finite differences in our DFT code (2 atoms): 44 s on 8 vCPUs (AMD EPYC)."]}